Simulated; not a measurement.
{"formula": "Rb2K2CdSb2", "space_group": "R-3m", "property": "electric field gradients and quadrupole couplings", "method": {"name": "r²SCAN+rVV10", "program": "dft", "known_error": "In our tests on 74 crystals, 83 quadrupole couplings of various elements lay typically 10% from the measured ones, and within 25% four times in five, though small ones can be far off."}, "notes": ["The gradients are for atoms at rest. Vzz is the tensor's principal value of largest size. A coupling is the size of eQVzz/h, for the isotope's tabulated quadrupole moment Q (Stone, IAEA, INDC(NDS)-0833, 2021).", "Spin–orbit coupling is left out, which can move the gradients at and beside Sb. In our tests it moved some heavy elements' by next to nothing, and Bi's in Bi₂Se₃ by over half.", "The remaining notes are on the crystal's structure and ground state.", "Without spin–orbit coupling, a narrow gap in r²SCAN+rVV10 of a compound of Sb, Te, Hg or Tl can be too wide as well as too narrow.", "With spin–orbit coupling a gap in r²SCAN+rVV10 is usually too narrow, so it needn't be nearer the real one than the gap without."], "structure": {"cell": {"a": 6.085, "c": 30.519}, "sites": [["Rb", "6c", 0, 0, 0.2071], ["K", "6c", 0, 0, 0.3855], ["Cd", "3a", 0, 0, 0], ["Sb", "6c", 0, 0, 0.0867]], "relaxed_in": "r²SCAN+rVV10", "starting_structure": "a calculated one from the Open Quantum Materials Database"}, "values": {"sites": {"Rb": {"Vzz_1e21_V_per_m2": 0.94, "asymmetry": 0.0, "isotope": "87Rb", "quadrupole_coupling_size_MHz": 3.03, "highest_NQR_line_MHz": 1.51}, "K": {"Vzz_1e21_V_per_m2": 2.7, "asymmetry": 0.0, "isotope": "39K", "quadrupole_coupling_size_MHz": 3.94, "highest_NQR_line_MHz": 1.97}, "Cd": {"Vzz_1e21_V_per_m2": -27.8, "asymmetry": 0.0}, "Sb": {"Vzz_1e21_V_per_m2": 16.6, "asymmetry": 0.0, "Vzz_axis": "along c (towards a neighbouring Cd)", "isotope": "121Sb", "quadrupole_coupling_size_MHz": 218, "highest_NQR_line_MHz": 65.3}}}, "ground_state": {"method": "r²SCAN+rVV10", "program": "dft", "energy_above_hull_meV_per_atom": 22, "magnetic_order": "none"}, "notes_on_the_results": {"notes": ["By Löwdin's projections, Sb's p orbital along the axis of Vzz holds 1.39 electrons, and the two across it 1.63 each on average. These counts move charge from anions to cations, so they compare only between sites with like neighbours, and to about 0.03 electron. In our tests such counts followed large changes of a gradient, but not always those of about 10%."]}, "run_times": {"this_property": ["r²SCAN+rVV10 single point with electric field gradients (7 atoms, 108 k-points): 23 s on 4 vCPUs (Intel Xeon).", "r²SCAN+rVV10 single point (7 atoms, 108 k-points): 24 s on 4 vCPUs (Intel Xeon).", "Together these used 3.1 vCPU-minutes."]}}